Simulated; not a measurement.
{"formula": "Cs2HfMo3O12", "space_group": "C2/c", "property": "refractive index and optical absorption", "method": {"name": "r²SCAN by independent particles, moved to HSE06's gap, without excitons, local fields, phonons or spin–orbit coupling", "program": "dft", "known_error": "In our tests on 54 crystals with direct gaps over 1.2 eV, it missed the refractive index measured below the gap by 3% on average, while Abbe numbers were about a quarter too high, and absorption near the edge was often only half the measured."}, "notes": ["The onsets share the error of HSE06's gap. In our tests on 35 oxides of early transition metals to which it gave over 4 eV, HSE06's gap was always wider than the measured one, mostly an edge of absorption, by 1.0 eV on average.", "Coordinates of k are in the reciprocal axes of the conventional cell.", "The remaining notes are on the crystal's structure and ground state.", "In a wide-gap oxide of Ti, V, Nb, Ta, Mo or W, the gap in r²SCAN is typically 0 to 15% below the measured edge of absorption, by our tests."], "values": {"refractive_index_at_long_wavelengths": 1.84, "electronic_permittivity": 3.37, "refractive_index_at_589_nm": 1.88, "refractive_index_at_589_nm_by_polarisation": {"along c": 1.84, "along b": 1.88, "perpendicular to the bc plane": 1.9}, "birefringence_at_long_wavelengths": 0.057, "birefringence_at_589_nm": 0.061, "abbe_number": 30, "onset_of_direct_absorption_at_1_per_μm_eV": 5.37, "onset_above_band_gap_eV": 0.09, "onset_of_direct_absorption_at_10_per_μm_eV": 5.49, "direct_absorption_at_589_nm_per_μm": 0, "efficiency_of_an_ideal_solar_cell_0.5_μm_thick_by_direct_absorption_percent": 0.0}, "structure": {"cell": {"a": 19.428, "b": 6.987, "c": 10.799, "beta": 105.46}, "sites": [["Cs", "8f", 0.1665, 0.4666, 0.065], ["Hf", "4a", 0, 0, 0], ["Mo", "4e", 0, 0.613, 0.25], ["Mo", "8f", 0.1306, 0.096, 0.3201], ["O", "8f", 0.0104, 0.2407, 0.8928], ["O", "8f", 0.0741, 0.4689, 0.2693], ["O", "8f", 0.0766, 0.1392, 0.4319], ["O", "8f", 0.0806, 0.0986, 0.1515], ["O", "8f", 0.1657, 0.1306, 0.8532], ["O", "8f", 0.2032, 0.2474, 0.3469]], "relaxed_in": "r²SCAN", "starting_structure": "a calculated one from the Open Quantum Materials Database"}, "ground_state": {"method": "r²SCAN", "program": "dft", "energy_above_hull_meV_per_atom": 0, "magnetic_order": "none"}, "notes_on_the_results": {"notes": ["Every transition is moved up by 1.04 eV, which makes the least direct gap 5.31 eV, as in HSE06. The band gap in HSE06 is 5.28 eV, and without phonons nothing is absorbed between the two.", "The transition across r²SCAN's least direct gap, at the zone-boundary point k = (1, 0, 0), is forbidden or nearly so: its Kane energy 2|p|²/m is under 0.01 eV. The first transition at that point whose mean Kane energy is 1 eV or more lies 0.60 eV higher.", "The polarisations' onsets lie close together: their spread, from where one reaches 1 per μm to where all do, is 0.08 eV.", "Up to 12 eV, the mean ε₂, smoothed by 0.1 eV, has peaks of 6.2 at 6.2 eV and 3.8 at 9.4 eV."]}, "run_times": {"this_property": ["HSE06 single point with band energies (36 atoms, 9 k-points, bands at 5 k-points): 45 s on 16 vCPUs (AMD EPYC).", "r²SCAN single point with independent-particle optics (36 atoms, 30 k-points, 334 bands, k·p interpolation between the k-points): 62 s on 16 vCPUs (AMD EPYC).", "r²SCAN single point with independent-particle optics (36 atoms, 30 k-points, 1 k-point for the optics, 112 empty bands): 30 s on 16 vCPUs (AMD EPYC).", "Together these used 37 vCPU-minutes."]}}